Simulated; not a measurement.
{"formula": "Li3Ce3PaSe8", "space_group": "R-3m", "property": "refractive index and optical absorption", "method": {"name": "r²SCAN+rVV10 by independent particles, moved to HSE06's gap, without excitons, local fields, phonons or spin–orbit coupling", "program": "dft", "known_error": "We have no test on magnets, and in our tests on 54 other crystals with direct gaps over 1.2 eV, it missed the refractive index measured below the gap by 3% on average."}, "notes": ["Spin–orbit coupling, which is left out, splits a partly filled f shell, and may change the gap and this spectrum markedly.", "The onsets share the error of HSE06's gap. We have no test on such magnets, and in our tests on four magnetic dioxides of actinides HSE06 missed the measured gap by 0.3 eV on average.", "The remaining notes are on the crystal's structure and ground state.", "Few compounds of Pa have been made, so a missing competing phase is likelier than usual.", "r²SCAN leaves the 4f electron of trivalent Ce at the Fermi level, which can make an insulator a metal. A partly filled 4f shell has several states in r²SCAN, and a calculation can end in one that is up to 0.1 eV per atom above the lowest.", "A partly filled 5f shell has several states in r²SCAN, and a calculation can end in one that is up to 0.1 eV per atom above the lowest, with another gap and another ranking of the magnetic orders.", "r²SCAN puts the filled 5f levels of protactinium too high and the empty ones too low, so the real gap may be much wider than r²SCAN's.", "With spin–orbit coupling a gap in r²SCAN+rVV10 is usually too narrow, so it needn't be nearer the real one than the gap without.", "r²SCAN+rVV10 can choose the wrong magnetic order, or give one to a crystal that really has none."], "caution": "Some of these results are doubtful; see the notes after them.", "values": {"refractive_index_at_long_wavelengths": 2.42, "electronic_permittivity": 5.84, "refractive_index_at_589_nm": 2.53, "refractive_index_at_589_nm_by_polarisation": {"across c": 2.58, "along c": 2.44}, "birefringence_at_long_wavelengths": 0.156, "birefringence_at_589_nm": 0.141, "abbe_number": null, "onset_of_direct_absorption_at_1_per_μm_eV": 1.73, "onset_above_band_gap_eV": 0.13, "onset_of_direct_absorption_at_10_per_μm_eV": 3.9, "direct_absorption_at_589_nm_per_μm": 6.0, "efficiency_of_an_ideal_solar_cell_0.5_μm_thick_by_direct_absorption_percent": 23.9}, "structure": {"cell": {"a": 8.5, "c": 19.111}, "sites": [["Li", "9d", 0.5, 0, 0.5], ["Ce", "9e", 0.5, 0, 0], ["Pa", "3a", 0, 0, 0], ["Se", "6c", 0, 0, 0.247], ["Se", "18h", 0.1606, 0.8394, 0.0845]], "relaxed_in": "r²SCAN+rVV10", "starting_structure": "a calculated one from the Alexandria database"}, "ground_state": {"method": "r²SCAN+rVV10", "program": "dft", "energy_above_hull_meV_per_atom": 47, "magnetic_order": "ferromagnetic", "kind_of_order_is_decided_in_this_method": false}, "notes_on_the_results": {"notes": ["Every transition is moved up by 1.19 eV, which makes the least direct gap 1.61 eV, as in HSE06. That is also its band gap.", "The transition across r²SCAN+rVV10's least direct gap, at Γ, is weak: its Kane energy 2|p|²/m is 0.02 eV, as a mean over polarisations (0.00 across c and 0.07 along c). The first transition at that point whose mean Kane energy is 1 eV or more lies 2.31 eV higher.", "Some polarisation reaches 1 per μm at 1.65 eV, and at 1.74 eV all of them do, a spread of 0.09 eV. By axis, it is first reached at 1.74 eV across c and 1.65 eV along c.", "Up to 9 eV, the mean ε₂, smoothed by 0.1 eV, has peaks of 0.94 at 2.1 eV, 8.7 at 4.8 eV and 9.8 at 7.4 eV.", "Light of 589 nm lies above the direct gap, so the index there is the real part of a complex one, which we haven't tested and which can change fast with the wavelength. The mean index rises by 0.1133 from 656 to 486 nm, for an Abbe number of 13.4, which doesn't count, since the crystal absorbs at or near those wavelengths.", "Sunlight (AM1.5G) offers 25.2 mA/cm² above the band gap of 1.61 eV, of which a film 500 nm thick on a mirror, with no reflection at its front, absorbs 19.9. With only the radiative loss of a perfect absorber with that gap, a film's efficiency would be 23.9%. That is as uncertain as the absorption near the edge.", "The shift exceeds the gap that it corrects, so the strength of the absorption near the edge is uncertain. Where that absorption is strong, the index is uncertain too, even at long wavelengths. In a magnet one shift for all transitions is crude, and those within an ion's own shell, which colour many such crystals, are missing. With Pa, spin–orbit coupling could lower the edge by anything from almost nothing to about 1.2 eV, and no value from this spectrum is corrected for that. If p, d or f levels of Pa form a band edge, spin–orbit coupling mixes them, which can brighten a weak or forbidden transition, though not one that parity forbids, and can shrink the spread between polarisations. r²SCAN+rVV10 misplaces the f levels of Ce and Pa, so the transitions from or to them are unreliable.", "The remaining notes are on the crystal's structure and ground state.", "The ground state's moments on protactinium are the spins alone, without the orbital moments that spin–orbit coupling brings. The real moments on protactinium, and their order, may be quite different, or they may vanish.", "The magnetic order is undecided, since the lowest states are too close to rank with confidence.", "The gap depends on the order: in r²SCAN+rVV10 and on the same k-points, another state, with opposed spins and no net moment, has a gap that is 0.10 eV wider."]}, "run_times": {"this_property": ["HSE06 single point with band energies, 2 runs (15 atoms, 3×3×3 k-mesh, bands at 4 k-points, spin-polarised): 6.2 to 7.2 min each on 16 vCPUs (Intel Xeon).", "PBEsol+U single point, 6 runs (15 atoms, 9 k-points, spin-polarised): 24 s to 5.5 min each on 4 vCPUs (Intel Xeon), summing to 23 min.", "PBEsol+U search for the lowest filling of the orbitals (15 atoms, 9 k-points, spin-polarised, light settings): 1.9 min on 4 vCPUs (Intel Xeon).", "r²SCAN+rVV10 single point with independent-particle optics, 2 runs (15 atoms, 98 k-points, spin-polarised): 2.3 min (1 k-point for the optics, 68 empty bands) and 12 min (120 empty bands, k·p interpolation between the k-points) on 16 vCPUs (Intel Xeon).", "Together these used 9.1 vCPU-hours."]}}